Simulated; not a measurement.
{"subject": "A step of wet etching: the Si–O bond of Si(OH)₃–OTi(OH)₃, attacked in water by water, with 3 further water molecules", "context": "The cluster is a free molecule that stands for one site of a silicate of Ti, with no lattice to hold it. A metal starts with at most four neighbours here, fewer than it has in many solids, and so may react far more easily than its film. Its levels include its uptake of water, which is taken to be fast, so they aren't like for like with a nonmetal's. It can take up only the case's own few waters, which it shares with any second metal, so it may still have too few. The etchant is met in rinses and every aqueous bath. Clusters and etchants are crossed systematically, so this needn't be a workable etch, and one step's rate isn't a film's etch rate.", "cluster_smiles": "[OH][Ti]([OH])([OH])[O:2][Si:1](O)(O)O", "etchant_smiles": "[OH2:3]", "numbered_atoms": "1 is the centre, 2 leaves it, and 3 or an atom like it attacks. Protons on N, O, S and halogens are free to move, so the names are of the starting forms.", "total_charge": 0, "method": {"search": "A learned potential (OrbMol-v2), with a correction for the solvent that we fitted to DFT, searched at random for the complexes, intermediates and saddles, with protons passing directly or by way of the other molecules. It kept only paths on which the named etchant breaks the named bond, though a water may bind the centre too, and which leave the cluster's other bonds whole. So an attack by another of the molecules, on another bond or on a capping group may be faster. It also left out structures with a further bridge to a metal, which can be much lower. Most of that search ran on a quicker network that we taught to copy the potential, which then refined the lowest. A second search tried more of the waters on each metal, and other ways of sharing them and their protons, at the minima and saddles of the likelier paths, and a third did so again at those that then seemed to decide the barrier. DFT converged those that seemed clearly lower, and ωB97M-V chose among them. B3LYP-D4 binds each of a metal's ligands about 10 kJ/mol more weakly than ωB97M-V. That, and its liking for H₃O⁺, were then allowed for in choosing those forms, the paths and the side wells. All structures are closed shells, so no path by way of radicals, or of the solid's own electrons and holes, was searched.", "structures_and_vibrations": "B3LYP-D4 in PySCF, in a C-PCM continuum of water with SMD's radii (but at least 2 Å for metals), then converged the lowest candidates, followed each saddle downhill to both its ends by relaxations in short steps, and gave the vibrations, by differences of its forces. Its basis is def2-SVP on H to F, and def2-TZVP on heavier atoms without the main groups' f functions, with diffuse functions on N, chalcogens and halogens. Every structure, vibration and energy here is from DFT or beyond. ", "energies": "Final energies are single points by PySCF, in the def2-TZVPD basis with density fitting, in SMD's continuum of water at 25 °C, with SMD18's radii for Br and I and at least 2 Å for each metal. Elements past Kr have def2's scalar-relativistic core potentials, and there is no other relativity, no spin–orbit coupling and no counterpoise correction. The second continuum is C-PCM, with 1.2 times the van der Waals radii (1.32 Å for H, and at least 2.4 Å for metals) and no surface tensions. The values in a vacuum are on the same structures. There most ions with two or more negative charges don't bind their last electrons, which only the basis holds in. CCSD(T) is a composite estimate of its basis limit in a vacuum, with ωB97M-V's solvation energy added: Hartree–Fock in quadruple zeta, MP2's correlation extrapolated from triple and quadruple zeta (both by PySCF), and Psi4's DLPNO-CCSD(T) less its local MP2 in triple zeta, with its normal cut-offs, but for a tight one on pairs and looser ones on triples. The bases are jun-cc-pV(n+d)Z for H, B to F and Al to Cl, cc-pwCVnZ for the d block, and aug-cc-pwCVnZ less its highest diffuse shell for the heavier p block, with core potentials from Cu on. The d block's outer cores and the heavier p block's d shells are correlated, and other cores are frozen. On 14 small reactions of ours, the local approximation was 0.014 eV (0.6% of their mean size) from canonical CCSD(T) on average, and at most 0.04 eV (3%), and bound every complex a little too weakly.", "charges_and_bond_orders": "Charges, Wiberg's bond orders (both in intrinsic atomic orbitals) and frontier levels are ωB97M-V's in SMD. Atoms are numbered by their lines in that point's own structure, and angles are in degrees.", "free_energies": "A free energy adds to each method's energy the zero-point and thermal terms of a rigid rotor and harmonic oscillator, with Grimme's free-rotor entropy for soft modes, at 1 mol/L. Each state is the lowest arrangement that was found for it, with no symmetry number or entropy of conformers, so values are for one bond. Changes of conformer and of hydrogen bonds, the moves of protons away from an intermediate's centre or within the reactants' and products' complexes, and a metal's uptake of water are all taken to be fast.", "barriers_and_rates": "The barrier is the largest rise in free energy along the path, from the separate reactants, their complex, or any intermediate that is reached before that rise's top. B3LYP-D4, with estimated thermal terms, judges which minima off the path are so reached. But where such a minimum seemed deep enough to raise the barrier, and its way in lay within about 30 kJ/mol of that top, ωB97M-V at 25 °C settles it for all methods. Every method's barrier is along the path that is lowest by ωB97M-V, which needn't be its own lowest. Rates are Eyring's, with no tunnelling or recrossing. The continuum is that of pure water at 25 °C at every temperature, which is a rough stand-in for a hot or concentrated bath, and its own entropy is counted in the energy. Bringing molecules together costs a gas's entropy here, so a barrier from the separate reactants probably grows too fast with temperature, by roughly 15 kJ/mol in 100 K, and these rates give no reliable activation energy."}, "known_errors": "These calculations missed their check against measurements, in every method. On 31 measured rates of molecules in water, ωB97M-V's barriers are 13 kJ/mol (17%) off on average, which is over a hundredfold in rate. It orders 49 of 53 clearly different pairs of molecules' rates rightly, but its differences are about as far off as the measured ones are large. Against 19 etch rates of Si, Ge and their compounds, each taken as one site's barrier, it's 27 kJ/mol (30%) off, and orders only 16 of 21 clear pairs rightly, so it doesn't predict selectivities. Its 22 activation energies are 30 kJ/mol (51%) too low on average. No molecule tested an oxidation, fluoride's attack on Si, or any bond of Si or Ge but Si–O, and nothing tested HfO₂, ZrO₂, a low-k film or any III–V compound but AlN. For Si–O bonds, ωB97M-V's barriers are 13 kJ/mol (19%) too high on average for four methylsiloxanes with H₃O⁺ and OH⁻, but 30 (30%) too low against six etch rates of silica. In our own tests, three new searches in place of the one, with an earlier and less thorough way of following them up, moved 102 barriers by 4 kJ/mol (6%) on average, 13 of them by over 10, and by at most 26. Converging and vibrating the structures again in a triple-zeta basis on every atom moved 21 smaller cases' barriers by 1.2 kJ/mol (1.4%) on average, and by at most 4. The forces leave out the grid's response. Adding it, on a finer grid, moved 34 structures' free energies by 0.3 kJ/mol on average (0.4% of a typical barrier), and by at most 3.", "separate_reactants": {"about": "The zero of every level is the cluster alone at 1 mol/L, and the etchant together with its waters at 13.8 mol/L, which is pure water's 55.3 shared among such clusters, each in the continuum. Its metal has taken up no more water there, so the other levels include any that it then binds.", "cluster": {"centre": "Si2", "centre's_charge": 1.95, "centre's_neighbours": [{"atoms": "Si2–O5", "group": "O(Ti), which leaves", "length_ang": 1.634, "bond_order": 0.74, "charge": -0.91, "hydrogen_bonds_accepted": 0}, {"atoms": "Si2–O1", "group": "OH", "length_ang": 1.634, "bond_order": 0.75, "charge": -0.92, "hydrogen_bonds_accepted": 0, "angle_from_the_leaving_atom": 112}, {"atoms": "Si2–O3", "group": "OH", "length_ang": 1.634, "bond_order": 0.74, "charge": -0.92, "hydrogen_bonds_accepted": 0, "angle_from_the_leaving_atom": 112}, {"atoms": "Si2–O4", "group": "OH", "length_ang": 1.641, "bond_order": 0.74, "charge": -0.93, "hydrogen_bonds_accepted": 0, "angle_from_the_leaving_atom": 107}], "highest_filled_eV": -11.263, "lowest_empty_eV": 0.496}, "etchant_with_its_waters": {"molecules": "4 H₂O", "highest_filled_eV": -11.552}}, "mechanism": "associative: the centre takes a new group, and the bond breaks afterwards", "lowest_path_found": [{"point": "the reactants' complex", "molecules": "SiTiH₁₀O₉ + 2 H₂O", "free_energy_at_25_C_kJ_per_mol": {"ωB97M-V": -9.6, "PBE0-D3(BJ)": 0.1, "r²SCAN-D4": -12.8, "LC-ωPBE-D3(BJ)": -1.5, "ωB97M-V in C-PCM": -16.3}, "energy_without_thermal_terms_by_ωB97M-V_kJ_per_mol": -64.2, "centre": "Si6", "centre's_charge": 1.92, "centre's_neighbours": [{"atoms": "Si6–O5", "group": "O(Ti), which leaves", "length_ang": 1.61, "bond_order": 0.79, "charge": -0.94, "hydrogen_bonds_accepted": 0}, {"atoms": "Si6–O7", "group": "OH", "length_ang": 1.636, "bond_order": 0.75, "charge": -0.93, "hydrogen_bonds_accepted": 0, "angle_from_the_leaving_atom": 113}, {"atoms": "Si6–O8", "group": "OH", "length_ang": 1.632, "bond_order": 0.77, "charge": -0.94, "hydrogen_bonds_accepted": 0, "angle_from_the_leaving_atom": 113}, {"atoms": "Si6–O9", "group": "OH", "length_ang": 1.663, "bond_order": 0.68, "charge": -0.9, "hydrogen_bonds_accepted": 1, "angle_from_the_leaving_atom": 104}]}, {"point": "saddle 1", "what": "Between the two ends of its descents, Si6–O11 forms and H23 moves from O11 to O10.", "unstable_mode_per_cm": "706i", "that_mode_mostly_changes": ["O11–H23", "O10–H23"], "free_energy_at_25_C_kJ_per_mol": {"ωB97M-V": 52.0, "PBE0-D3(BJ)": 57.8, "r²SCAN-D4": 38.0, "LC-ωPBE-D3(BJ)": 53.9, "ωB97M-V in C-PCM": 44.1}, "energy_without_thermal_terms_by_ωB97M-V_kJ_per_mol": -16.0, "centre": "Si6", "centre's_charge": 1.86, "centre's_neighbours": [{"atoms": "Si6–O5", "group": "O(Ti), which leaves", "length_ang": 1.659, "bond_order": 0.69, "charge": -0.9, "hydrogen_bonds_accepted": 0}, {"atoms": "Si6–O7", "group": "OH", "length_ang": 1.695, "bond_order": 0.65, "charge": -0.9, "hydrogen_bonds_accepted": 1, "angle_from_the_leaving_atom": 114}, {"atoms": "Si6–O8", "group": "OH", "length_ang": 1.752, "bond_order": 0.57, "charge": -0.9, "hydrogen_bonds_accepted": 1, "angle_from_the_leaving_atom": 97}, {"atoms": "Si6–O9", "group": "OH", "length_ang": 1.675, "bond_order": 0.72, "charge": -0.92, "hydrogen_bonds_accepted": 0, "angle_from_the_leaving_atom": 119}, {"atoms": "Si6–O11", "group": "OH", "length_ang": 1.898, "bond_order": 0.42, "charge": -0.8, "hydrogen_bonds_accepted": 1, "angle_from_the_leaving_atom": 88}], "other_changing_bonds": [{"atoms": "O10–H23", "length_ang": 1.195, "bond_order": 0.43}, {"atoms": "O11–H23", "length_ang": 1.217, "bond_order": 0.41}]}, {"point": "intermediate 1", "what": "an adduct", "molecules": "SiTiH₁₂O₁₀ + H₂O", "free_energy_at_25_C_kJ_per_mol": {"ωB97M-V": 38.4, "PBE0-D3(BJ)": 53.4, "r²SCAN-D4": 37.7, "LC-ωPBE-D3(BJ)": 44.6, "ωB97M-V in C-PCM": 36.6}, "energy_without_thermal_terms_by_ωB97M-V_kJ_per_mol": -33.9, "centre": "Si6", "centre's_charge": 1.86, "centre's_neighbours": [{"atoms": "Si6–O5", "group": "O(Ti), which leaves", "length_ang": 1.801, "bond_order": 0.51, "charge": -0.77, "hydrogen_bonds_accepted": 0}, {"atoms": "Si6–O7", "group": "OH", "length_ang": 1.685, "bond_order": 0.69, "charge": -0.93, "hydrogen_bonds_accepted": 0, "angle_from_the_leaving_atom": 90}, {"atoms": "Si6–O8", "group": "OH", "length_ang": 1.744, "bond_order": 0.59, "charge": -0.97, "hydrogen_bonds_accepted": 0, "angle_from_the_leaving_atom": 177}, {"atoms": "Si6–O9", "group": "OH", "length_ang": 1.706, "bond_order": 0.64, "charge": -0.89, "hydrogen_bonds_accepted": 1, "angle_from_the_leaving_atom": 87}, {"atoms": "Si6–O11", "group": "OH", "length_ang": 1.7, "bond_order": 0.64, "charge": -0.88, "hydrogen_bonds_accepted": 1, "angle_from_the_leaving_atom": 87}]}, {"point": "saddle 2", "what": "Between the two ends of its descents, Si6–O5 breaks.", "unstable_mode_per_cm": "172i", "that_mode_mostly_changes": ["O5–Si6"], "free_energy_at_25_C_kJ_per_mol": {"ωB97M-V": 52.4, "PBE0-D3(BJ)": 69.3, "r²SCAN-D4": 52.9, "LC-ωPBE-D3(BJ)": 59.0, "ωB97M-V in C-PCM": 54.0}, "energy_without_thermal_terms_by_ωB97M-V_kJ_per_mol": -16.5, "centre": "Si6", "centre's_charge": 1.88, "centre's_neighbours": [{"atoms": "Si6–O5", "group": "O(Ti), which leaves", "length_ang": 2.213, "bond_order": 0.26, "charge": -0.69, "hydrogen_bonds_accepted": 0}, {"atoms": "Si6–O7", "group": "OH", "length_ang": 1.686, "bond_order": 0.66, "charge": -0.94, "hydrogen_bonds_accepted": 0, "angle_from_the_leaving_atom": 175}, {"atoms": "Si6–O8", "group": "OH", "length_ang": 1.643, "bond_order": 0.76, "charge": -0.93, "hydrogen_bonds_accepted": 0, "angle_from_the_leaving_atom": 85}, {"atoms": "Si6–O9", "group": "OH", "length_ang": 1.691, "bond_order": 0.64, "charge": -0.86, "hydrogen_bonds_accepted": 2, "angle_from_the_leaving_atom": 80}, {"atoms": "Si6–O11", "group": "OH", "length_ang": 1.654, "bond_order": 0.73, "charge": -0.92, "hydrogen_bonds_accepted": 0, "angle_from_the_leaving_atom": 81}]}, {"point": "the products' complex", "molecules": "TiH₆O₅ + SiH₄O₄ + 2 H₂O", "free_energy_at_25_C_kJ_per_mol": {"ωB97M-V": 15.8, "PBE0-D3(BJ)": 15.2, "r²SCAN-D4": 6.7, "LC-ωPBE-D3(BJ)": 18.3, "ωB97M-V in C-PCM": 16.1}, "energy_without_thermal_terms_by_ωB97M-V_kJ_per_mol": -42.2, "centre": "Si6", "centre's_charge": 1.94, "centre's_neighbours": [{"atoms": "Si6–O5", "group": "OH(Ti), which leaves", "length_ang": 3.593, "bond_order": 0, "charge": -0.81, "hydrogen_bonds_accepted": 1}, {"atoms": "Si6–O7", "group": "OH", "length_ang": 1.643, "bond_order": 0.72, "charge": -0.91, "hydrogen_bonds_accepted": 1}, {"atoms": "Si6–O8", "group": "OH", "length_ang": 1.636, "bond_order": 0.75, "charge": -0.92, "hydrogen_bonds_accepted": 0}, {"atoms": "Si6–O9", "group": "OH", "length_ang": 1.637, "bond_order": 0.75, "charge": -0.94, "hydrogen_bonds_accepted": 0}, {"atoms": "Si6–O11", "group": "OH", "length_ang": 1.63, "bond_order": 0.77, "charge": -0.95, "hydrogen_bonds_accepted": 0}]}], "barrier": {"at_25_C_kJ_per_mol": {"ωB97M-V": 62.0, "PBE0-D3(BJ)": 69.3, "r²SCAN-D4": 65.7, "LC-ωPBE-D3(BJ)": 60.5, "ωB97M-V in C-PCM": 70.3}, "range_over_the_methods_kJ_per_mol": 9.8, "that_range_as_percent_of_ωB97M-V's_barrier": 16, "by_ωB97M-V_it_runs": "from the reactants' complex to saddle 2", "its_parts_by_ωB97M-V_kJ_per_mol": {"energy_in_a_vacuum": 64.7, "the_continuum": -17.0, "zero_point_energy": 6.4, "thermal_enthalpy": -4.7, "minus_T_times_entropy": 12.5}, "the_same_rise_by_the_structures'_B3LYP-D4_kJ_per_mol": 74.7}, "rates": [{"celsius": 25, "barrier_by_ωB97M-V_kJ_per_mol": 62.0, "log10_of_the_rate_per_second_in_pure_water": {"ωB97M-V": 1.9, "PBE0-D3(BJ)": 0.7, "r²SCAN-D4": 1.3, "LC-ωPBE-D3(BJ)": 2.2, "ωB97M-V in C-PCM": 0.5}}, {"celsius": 80, "barrier_by_ωB97M-V_kJ_per_mol": 65.3, "log10_of_the_rate_per_second_in_pure_water": {"ωB97M-V": 3.2, "PBE0-D3(BJ)": 1.1, "r²SCAN-D4": 2.8, "LC-ωPBE-D3(BJ)": 2.6, "ωB97M-V in C-PCM": 2.1}}, {"celsius": 160, "barrier_by_ωB97M-V_kJ_per_mol": 81.1, "log10_of_the_rate_per_second_in_pure_water": {"ωB97M-V": 3.2, "PBE0-D3(BJ)": 1.5, "r²SCAN-D4": 3.5, "LC-ωPBE-D3(BJ)": 2.8, "ωB97M-V in C-PCM": 3.4}}], "net_reaction": {"about": "That bond's reaction with the neutral reagent, between separate molecules in the continuum with no explicit water, each at 1 mol/L but for water, which is pure. Against eight measured equilibria, ωB97M-V's net reactions are 28 kJ/mol (109%) too favourable for the four in which HF replaces a borate's OH, and 6 (47%) off on average for the rest.", "smiles": "O + O[Si](O)(O)[O][Ti]([OH])([OH])[OH] >> O[Si](O)(O)O + [OH][Ti]([OH])([OH])[OH]", "free_energy_at_25_C_kJ_per_mol": {"ωB97M-V": 3.1, "PBE0-D3(BJ)": 5.1, "r²SCAN-D4": 3.7, "LC-ωPBE-D3(BJ)": 4.8, "CCSD(T)": 8.7, "ωB97M-V in C-PCM": 2.5}, "energy_without_thermal_terms_by_ωB97M-V_kJ_per_mol": 30.6}, "other_saddles_or_held_points": {"about": "These are the structures' own B3LYP-D4 energies, with no thermal terms, above the reactants' complex. None is on the paths above.", "list": [{"between": ["the reactants' complex", "an adduct"], "is_a_saddle": true, "energy_kJ_per_mol": 41.9, "changing_bonds_ang": ["Si–O 2.30"]}, {"between": ["intermediate 1", "an adduct"], "is_a_saddle": true, "energy_kJ_per_mol": 68.5, "changing_bonds_ang": ["O–Si 1.70", "Si–O 1.86", "O–H 1.47", "O–H 1.05"]}, {"between": ["the products' complex", "an adduct"], "is_a_saddle": true, "energy_kJ_per_mol": 78.1, "changing_bonds_ang": ["O–Si 2.18"]}, {"between": ["the products' complex", "an adduct"], "is_a_saddle": true, "energy_kJ_per_mol": 81.4, "changing_bonds_ang": ["O–Si 2.28", "O–H 1.56", "O–H 1.03"]}, {"between": ["intermediate 1", "an adduct"], "is_a_saddle": true, "energy_kJ_per_mol": 86.8, "changing_bonds_ang": ["O–H 1.29", "O–H 1.14"]}]}, "starts_in_the_search": 9657, "series": ["Si(OH)₃ bound to a metal through O, in which what changes is the group that leaves", "Si(OH)₃–OTi(OH)₃ with each etchant"], "structures_ang": {"the separate cluster": ["O 0.521 -0.227 -2.953", "Si -0.075 0.520 -1.628", "O 0.066 2.094 -2.047", "O -1.636 0.092 -1.358", "O 0.772 0.167 -0.277", "Ti 0.505 -0.461 1.419", "O 1.384 -2.027 1.698", "O -1.304 -0.715 1.428", "O 1.057 0.700 2.686", "H 0.491 -1.194 -2.992", "H -0.253 2.767 -1.428", "H -1.828 -0.224 -0.451", "H 1.195 -2.852 1.221", "H -1.922 -0.311 2.059", "H 1.029 1.670 2.623"], "the reactants' complex": ["O 2.318 -0.664 -0.756", "Ti 0.576 -1.354 -0.501", "O 1.067 -2.988 0.244", "O 0.186 -1.985 -2.193", "O -0.203 0.350 -0.697", "Si -0.503 1.853 -0.205", "O -2.067 2.295 -0.392", "O 0.363 2.969 -1.021", "O -0.095 1.830 1.406", "O 2.835 1.919 -1.361", "O -3.328 0.104 0.744", "O 0.725 -0.718 1.717", "O -1.468 -1.874 0.226", "H 3.070 -1.264 -0.636", "H 1.051 -3.215 1.185", "H 0.326 -2.919 -2.411", "H -2.691 1.633 -0.015", "H 1.301 2.687 -1.199", "H -0.147 2.636 1.940", "H 2.687 0.953 -1.167", "H 3.151 1.947 -2.276", "H -3.467 0.224 1.698", "H -4.193 -0.174 0.400", "H 1.624 -0.825 2.065", "H 0.511 0.240 1.812", "H -1.516 -2.508 0.957", "H -2.112 -1.153 0.435"], "saddle 1": ["O 2.325 -1.623 -1.530", "Ti 1.622 -0.436 -0.329", "O 3.223 -0.006 0.519", "O 0.802 0.988 1.356", "O -0.166 -0.514 -0.772", "Si -1.597 0.325 -0.801", "O -1.791 1.424 0.474", "O -2.548 -0.869 0.059", "O -2.589 0.200 -2.145", "O 1.664 1.240 -1.440", "O -0.674 1.727 -1.685", "O 1.225 -1.879 1.165", "O -1.212 -1.950 2.093", "H 1.752 -2.078 -2.167", "H 1.340 1.784 1.482", "H -0.113 1.307 1.177", "H -2.396 1.105 1.161", "H 1.852 -1.919 1.903", "H -2.312 0.771 -2.876", "H 3.399 0.622 1.234", "H 2.244 1.962 -1.157", "H -0.927 2.619 -1.402", "H 0.532 1.593 -1.583", "H -2.870 -1.591 -0.498", "H 0.292 -1.901 1.559", "H -1.326 -1.357 2.851", "H -1.752 -1.544 1.354"], "intermediate 1": ["O 2.969 -0.659 0.080", "Ti 1.132 -0.888 0.129", "O 1.081 -2.524 1.024", "O 1.242 -2.061 -1.760", "O 0.567 0.289 1.285", "Si -0.616 1.552 1.784", "O 0.246 1.782 3.214", "O -1.743 2.816 2.202", "O -1.816 0.341 1.712", "O -0.209 -0.638 -3.579", "O -0.251 2.350 0.329", "O -1.083 -1.212 -0.309", "O 0.818 0.656 -1.375", "H 3.381 0.129 0.467", "H 0.302 -2.766 1.549", "H 0.973 -2.986 -1.650", "H 0.991 1.170 3.301", "H -1.960 2.856 3.143", "H -2.708 0.691 1.849", "H 0.717 -1.707 -2.519", "H 0.111 -0.463 -4.478", "H -0.753 3.166 0.192", "H -1.155 -0.837 -3.674", "H -1.538 -0.731 0.436", "H -1.367 -2.137 -0.256", "H 0.346 1.399 -0.909", "H 0.321 0.414 -2.186"], "saddle 2": ["O 2.377 -0.567 0.298", "Ti 0.391 -1.392 0.061", "O 0.808 -2.862 1.138", "O -1.234 -1.935 -0.772", "O -0.315 -0.220 1.047", "Si -1.838 1.369 0.820", "O -2.954 2.632 0.775", "O -2.694 0.231 0.002", "O -0.567 2.062 -0.055", "O 1.573 -2.557 -1.653", "O -1.704 1.374 2.469", "O 0.527 0.150 -1.681", "O 2.095 2.035 0.688", "H 3.006 -0.738 -0.419", "H 0.719 -2.810 2.101", "H -1.232 -2.459 -1.586", "H -3.433 2.730 -0.059", "H -2.232 -0.588 -0.305", "H -0.780 2.943 -0.402", "H 2.356 0.426 0.442", "H 1.445 -3.519 -1.618", "H -1.051 0.730 2.782", "H 1.346 -2.302 -2.561", "H -0.100 -0.073 -2.387", "H 0.158 0.961 -1.256", "H 1.127 2.102 0.513", "H 2.205 2.279 1.619"], "the products' complex": ["O -1.855 -2.587 -1.909", "Ti -0.821 -1.457 -0.898", "O 0.626 -2.602 -0.729", "O -1.035 -1.118 0.910", "O 0.086 -0.096 -1.821", "Si 1.384 1.697 1.009", "O 0.455 2.081 -0.292", "O 1.726 3.151 1.676", "O 0.542 0.783 2.074", "O -2.560 -0.129 -1.075", "O 2.763 0.950 0.564", "O 2.793 -1.718 0.685", "O -2.275 2.233 0.106", "H -2.785 -2.402 -2.112", "H 2.005 -2.068 0.199", "H -1.915 -1.042 1.314", "H 0.311 1.334 -0.935", "H 2.326 3.186 2.435", "H -0.027 0.064 1.701", "H -2.489 0.761 -0.619", "H -2.864 0.050 -1.979", "H 0.968 -0.321 -2.158", "H 2.787 -0.046 0.619", "H 2.682 -2.025 1.598", "H 0.931 -3.169 -1.456", "H -1.295 2.313 0.040", "H -2.461 2.176 1.056"]}, "run_times": ["search by a learned potential (OrbMol-v2) plus a model of solvation (27 atoms): 740 s on 32 vCPUs (Intel Xeon).", "convergence of saddles, with the descents to their ends, by B3LYP-D4 in C-PCM water, in PySCF, 10 runs (27 atoms): 322 to 972 s each on 16 vCPUs (AMD EPYC, Intel Xeon).", "relaxation of the lowest candidates by B3LYP-D4 in C-PCM water, in PySCF, 7 runs (27 atoms): 129 to 623 s each on 16 vCPUs (AMD EPYC, Intel Xeon).", "search by a learned potential (OrbMol-v2) plus a model of solvation, 5 runs (12 to 27 atoms): 147 to 2,214 s each on 16 vCPUs (AMD EPYC).", "vibrations by B3LYP-D4 in C-PCM water, in PySCF, 10 runs (27 atoms): 516 to 1,181 s each on 32 vCPUs (AMD EPYC, Intel Xeon).", "def2-TZVPD single points in PySCF, in four functionals in SMD water, and in ωB97M-V also in C-PCM and a vacuum, 12 runs (27 atoms): 667 to 1,250 s each on 8 vCPUs (AMD EPYC, Intel Xeon).", "relaxation of the lowest candidates by B3LYP-D4 in C-PCM water, in PySCF (15 atoms): 236 s on 8 vCPUs (AMD EPYC).", "vibrations by B3LYP-D4 in C-PCM water, in PySCF (15 atoms): 231 s on 16 vCPUs (AMD EPYC).", "relaxation of the lowest candidates by B3LYP-D4 in C-PCM water, in PySCF, 4 runs (3 to 12 atoms): 17 to 163 s each on 4 vCPUs (AMD EPYC).", "vibrations by B3LYP-D4 in C-PCM water, in PySCF, 4 runs (3 to 12 atoms): 7 to 235 s each on 4 vCPUs (AMD EPYC, Intel Xeon).", "search by a learned potential (OrbMol-v2) plus a model of solvation, 3 runs (3 to 9 atoms): 10 to 208 s each on 4 vCPUs (AMD EPYC, Intel Xeon).", "def2-TZVPD single points in PySCF, in four functionals in SMD water, and in ωB97M-V also in C-PCM and a vacuum, 5 runs (3 to 15 atoms): 18 to 328 s each on 4 vCPUs (AMD EPYC, Intel Xeon)."]}